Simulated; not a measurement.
{"formula": "Ag2MgO4", "space_group": "I4_1/a", "property": "lattice thermal conductivity", "of": {"temperature_K": 300}, "method": {"name": "harmonic phonons by finite displacements in r²SCAN", "program": "Our DFT code for the forces and phonopy 4.13 for the interpolation, with our own scripts for the force constants and sums", "known_error": "In our tests of r²SCAN, 11 of 136 crystals with a measured structure had an imaginary mode, and in 7 crystals whose lowest mode was at 20i to 73i cm⁻¹, VASP's lay within 9 cm⁻¹ of it."}, "notes": ["Wavevectors q are in the reciprocal axes of the conventional cell.", "The remaining notes are on the crystal's structure and ground state.", "In our tests on oxides and fluorides of Cu or Ag that is beyond divalent, the gap in r²SCAN was typically 45 to 65% narrower than HSE06's, which may itself be too wide."], "structure": {"origin_choice": 2, "cell": {"a": 5.626, "c": 10.077}, "sites": [["Ag", "8c", 0, 0, 0], ["Mg", "4b", 0, 0.25, 0.625], ["O", "16f", 0.1757, 0.0654, 0.8303]], "relaxed_in": "r²SCAN", "starting_structure": "a calculated one from the Alexandria database"}, "values": {"conductivity_W_per_m_K": null}, "ground_state": {"method": "r²SCAN", "program": "our DFT code", "energy_above_hull_meV_per_atom": 88, "magnetic_order": "none"}, "notes_on_the_results": {"notes": ["No conductivity was calculated, since the Boltzmann equation needs every phonon to be real.", "There are imaginary modes at 4 of the 4 wavevectors that were calculated. The lowest calculated mode is 63i cm⁻¹ at the zone-boundary point q = (0, 0, 1). It has 78% of its kinetic energy on Mg, 11% on O and 11% on Ag, and moves the atoms mostly along c. Mg moves furthest. So the crystal would distort at 0 K, unless zero-point motion prevents it. Heat can make such a structure stable, which harmonic phonons can't show."]}, "run_times": {"this_property": ["Our DFT code, r²SCAN single point, 15 runs (14 atoms, 128 k-points): 16 to 69 s each on 4 vCPUs, summing to 13 min.", "Our DFT code, r²SCAN single point, 41 runs (28 atoms, 64 k-points): 16 to 39 s each on 16 vCPUs (AMD EPYC), summing to 20 min.", "Our DFT code, r²SCAN DFPT permittivity and Born charges with their ground state (14 atoms, 128 k-points, further k-points of its own for the field's response): 12 s on 16 vCPUs (AMD EPYC).", "phonopy, phonon spectrum and thermal properties from given force constants (14 atoms): 7 s on 4 vCPUs (AMD EPYC).", "phonopy, phonon density of states from given force constants (14 atoms): 4 s on 4 vCPUs (AMD EPYC).", "Together these used 6.3 vCPU-hours."]}}